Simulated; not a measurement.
{"formula": "Tl2Cu3(AsF6)F6", "space_group": "R-3m", "property": "magnetic ground state among collinear orders", "method": {"name": "r²SCAN+U+rVV10 (U = 3 eV on Cu)", "program": "dft", "known_error": "It can choose the wrong order, or give one to a crystal that really has none, and on three antiferromagnets of divalent Cu in our tests, r²SCAN with a U made the strongest coupling 1.3 to 1.9 times the measured one. Its competing phases and elements may have used any of our builds. Put on one zero, their energies agreed within 0.13 meV per atom in nine of ten, but about one magnetic run in fifty ended in another state."}, "notes": ["The moments are spins alone, and a site's is that within a sphere whose radius is about 0.4 of its atom's shortest bond.", "A label such as F2 counts that element's sites, in the structure's order.", "The values with spin–orbit coupling rest on a further run, with no atom moved and the spins started along c. All the others leave it out."], "caution": "Some of these results are doubtful; see the notes after them.", "structure": {"cell": {"a": 6.865, "c": 20.522}, "sites": [["Tl", "6c", 0, 0, 0.4068], ["Cu", "9d", 0.5, 0, 0.5], ["As", "3a", 0, 0, 0], ["F", "18h", 0.1199, 0.8801, 0.9513], ["F", "18h", 0.1378, 0.8622, 0.1975]], "relaxed_in": "r²SCAN+U+rVV10 (U = 3 eV on Cu)", "starting_structure": "a calculated one from the Alexandria database"}, "values": {"magnetic_order": "ferromagnetic", "kind_of_order_is_decided_in_this_method": false, "net_moment_μB_per_formula_unit": 2.0, "magnetisation_T": 0.083, "site_moments_μB": {"Cu": 0.54, "F2": 0.06}, "spin_polarisation_at_fermi_level_percent": -100, "whole_band_gap_of_the_insulating_spin_eV": 3.28, "with_spin_orbit": {"sizes_of_spin_moments_μB": {"Cu": 0.54}, "net_spin_moment_μB_per_formula_unit": 2.0}, "without_it_on_the_same_k_points": {"sizes_of_spin_moments_μB": {"Cu": 0.54}, "net_spin_moment_μB_per_formula_unit": 2.0}, "list_of_orders": [{"order": "parallel spins", "energy_meV_per_magnetic_atom": 0}, {"order": "spins opposed in none of the Cu–Cu pairs at 3.43 Å, none at 5.95 Å and all at 7.12 Å", "energy_meV_per_magnetic_atom": 0.0}, {"order": "spins opposed in 1/3 of the Cu–Cu pairs at 3.43 Å, 2/3 at 5.95 Å and 2/3 at 7.12 Å", "energy_meV_per_magnetic_atom": 7.4}, {"order": "spins opposed in 2/3 of the Cu–Cu pairs at 3.43 Å, 1/3 at 5.95 Å and 1/3 at 7.12 Å", "energy_meV_per_magnetic_atom": 12.0}]}, "ground_state": {"method": "r²SCAN+U+rVV10", "program": "dft", "energy_above_hull_meV_per_atom": 84}, "notes_on_the_results": {"notes": ["By their coarse meshes of k-points, the list's energies can be several meV off.", "The polarisation is averaged over about 0.1 eV, and is negative since it favours the minority spin.", "The magnetic order is undecided, since the lowest states are too close to rank with confidence. One of them has opposed spins and no net moment, and the values are for another.", "This is the lowest state found from seven collinear starts. The list's distances and energies, per Cu, are from rougher runs with fewer k-points, on the structure relaxed from parallel spins. With the full k-points, and relaxed only where that promised a gain, the best other state lies within 0.1 meV per Cu of it. The list leaves out further states, from +15.5 up.", "The electrons with a U may settle in several states, and this is the lowest that a search found in this cell.", "The ground state's Fermi level lies less than 0.1 eV above a gap of about 1.9 eV, with 1 electron between them for every 18 atoms, and about 0.8 eV below a gap of about 0.5 eV, with 2 holes between them for every 18 atoms. It is a half-metal, with its gap in the majority spin.", "The crystal comes out as a metal with its U, which suits insulators: a U favours moments, and an order of charges or orbitals that would open a gap can be missed."]}}